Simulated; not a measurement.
{"formula": "ZrTiC", "space_group": "Pmmn", "property": "magnetic ground state among collinear orders", "method": {"name": "r²SCAN", "program": "dft", "known_error": "On metals with no moment on V to Ni or in an f shell in our tests, it told rightly whether a magnet has a net moment or is an antiferromagnet in 4 of 7, gave moments to 7 of 18 that have no magnetic order, and made weak magnets' moments several times too large. Its competing phases and elements may have used any of our builds. Put on one zero, their energies agreed within 0.13 meV per atom in nine of ten, but about one magnetic run in fifty ended in another state."}, "notes": ["The moments are spins alone, and a site's is that within a sphere whose radius is about 0.4 of its atom's shortest bond."], "caution": "Some of these results are doubtful; see the notes after them.", "values": {"magnetic_order": "antiferromagnetic", "kind_of_order_is_decided_in_this_method": true, "net_moment_μB_per_formula_unit": 0.0, "site_moments_μB": {"Zr": [0.12, -0.12], "C": [0.01, -0.01]}, "list_of_orders": [{"order": "the ground state's order (spins opposed in all of the Zr–Zr pairs at 5.45 Å)", "energy_meV_per_magnetic_atom": -6.0}, {"order": "spins opposed in all of the Ti–Ti pairs at 2.95 Å and all of the Zr–Zr pairs at 5.45 Å", "energy_meV_per_magnetic_atom": -0.1}, {"order": "parallel spins", "energy_meV_per_magnetic_atom": 0}]}, "structure": {"origin_choice": 2, "cell": {"a": 3.227, "b": 4.257, "c": 6.69}, "sites": [["Zr", "2a", 0.25, 0.25, 0.145], ["Ti", "2a", 0.25, 0.25, 0.5936], ["C", "2b", 0.25, 0.75, 0.6199]], "relaxed_in": "r²SCAN", "starting_structure": "a calculated one from the Alexandria database"}, "ground_state": {"method": "r²SCAN", "program": "dft", "energy_above_hull_meV_per_atom": 56}, "notes_on_the_results": {"notes": ["By their coarse meshes of k-points, the list's energies can be several meV off.", "Spins are parallel out to 5.34 Å, and opposed in all of the Zr–Zr pairs at 5.45 Å and in none at 5.63 Å. Each spin is spread over several atoms or lies between them. The spin density's absolute value adds up to 0.44 μB per formula unit, and the moments within atomic spheres, without their signs, to 0.13. The state that counts as parallel spins has a net moment of 0.20 μB per formula unit, though part of that state's own spin density is opposed, so that its absolute value adds up to 0.42. DFT often gives a metal weak moments that the real one lacks, so this one's may not be real.", "This is the lowest state found from 14 collinear starts. The list's distances and energies, per Zr, are from rougher runs with fewer k-points, on the structure relaxed from parallel spins. With the full k-points, and relaxed only where that promised a gain, this state lies 5.0 meV per Zr below parallel spins. Relaxing this order promised next to no gain, so its structure is the one to which the parallel start relaxed. Most of the moment lies outside the spheres of the atoms that count as magnetic, so these energies aren't couplings between those atoms' spins. The list leaves out the starts that lost their opposed spins, or that were compared only on other k-points."]}}